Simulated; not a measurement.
{"formula": "ZnRh2Se4", "space_group": "Fd-3m", "property": "point defect", "of": {"defect": "Rh vacancy"}, "method": {"name": "HSE06 supercell at one k-point, with the atoms held where r²SCAN left them after a search in PBEsol, and corrected for its size", "program": "VASP 6.6.1, with our DFT code for the band gap and the permittivities, and pydefect 0.10.1 for the correction"}, "caution": "Some of these results are doubtful; see the notes after them.", "structure": {"origin_choice": 2, "cell": {"a": 10.454}, "sites": [["Zn", "8a", 0.125, 0.125, 0.125], ["Rh", "16d", 0.5, 0.5, 0.5], ["Se", "32e", 0.2623, 0.2623, 0.2623]], "relaxed_in": "r²SCAN", "starting_structure": "a calculated one, made by putting other elements into a structure from the Materials Project or the Crystallography Open Database and relaxing it with the learned potential PET-OMat"}, "values": {"host_band_gap_eV": 1.33, "stable_charges": null, "transition_levels": [{"charges": "+2/-1", "above_valence_band_eV": null, "below_conduction_band_eV": null}, {"charges": "-1/-2", "above_valence_band_eV": 0.93, "below_conduction_band_eV": 0.4}, {"charges": "-2/-3", "above_valence_band_eV": 1.24, "below_conduction_band_eV": 0.09}]}, "ground_state": {"method": "r²SCAN", "program": "our DFT code", "energy_above_hull_meV_per_atom": 5, "magnetic_order": "none"}, "notes_on_the_results": {"notes": ["Charges from +3 to −3 were calculated, in a supercell of 56 atoms whose images lie 10.5 Å apart. There, at one mean-value k-point, away from Γ, VASP relaxed 26 defect structures with PBEsol, and then, with r²SCAN, the best at each charge that the defect held. A relaxation stops, often at its first step in the second functional, once it is predicted to gain under 4 meV more in the first or 8 meV in the second, and that gain is counted. One that runs out of steps may have up to 50 meV left. The size correction (after Kumagai and Oba) uses a static permittivity of 15.4.", "VASP then ran HSE06 on five of the defect's structures and on the perfect cell, with the atoms held. Those are the states that were stable in r²SCAN or might become so, and the hybrid hasn't tested any other charge. The valence-band top is the perfect cell's highest level, moved by r²SCAN's step from its k-point to the true top, and the gap of 1.3 eV is HSE06's by our DFT code.", "The study in r²SCAN has these doubts. The energy at a charge of +2 turns on whether one of its orbitals shifts with a band edge from r²SCAN to HSE06, so neither that nor its levels are settled. The closed shell at a charge of +1 came out unstable beside a stable open one, from whose structure it wasn't started. So a lower form or spin of it may have been missed, and its energy and levels aren't settled. With the Fermi level at the conduction-band bottom, Zn on Rh's site and a distant vacancy of Zn together cost 1.4 eV less, so there this vacancy may turn into such a pair. The closed shell at a charge of −3 didn't come out stable, but may be, since in r²SCAN the size correction and the valence-band top's move to HSE06's come to over two thirds of its level's height. Whether a charge more positive than 0 is stable isn't known, since that turns on an energy that this method can't give. The hybrid ran only on its structures, so a level beside a charge of +1 isn't settled here either.", "As the Fermi level rises through the gap, the defect's charge seems to go from +2 to −1, then −2, then −3. (+2/−1) isn't settled: at a charge of 0, no state was found that holds its hole, but with a calculated band mass of 6.4 free-electron masses that would be bound too tightly for a hydrogen-like model. The charge of +2 may not be stable at all, since the state at a charge of 0 may lie lower. (−1/−2) lies 0.93 eV above the valence-band top and 0.40 eV below the conduction-band bottom. (−2/−3) lies 1.24 eV above the valence-band top and 0.09 eV below the conduction-band bottom.", "Counting from the valence-band top, the study from r²SCAN's energies, in the same gap, has (+2/0) not settled; (0/−1) not settled; (−1/−2) at 1.20 eV. Not all of that study's levels are settled.", "At a charge of −3, its 6 nearest Se (at first 2.49 Å away) move about 0.05 Å inwards. At a charge of −2, with one unpaired electron and 63% of the atoms' spin on six Se, its 6 nearest Se (at first 2.49 Å away) move about 0.05 Å inwards. At a charge of −1, its 6 nearest Se (at first 2.49 Å away) move by under 0.05 Å on average. At a charge of +2, with one unpaired electron and 34% of the atoms' spin on one Se, one Se atom nearby moves 2.0 Å, into the empty site, and then has 5 Se at 2.61 to 3.12 Å.", "At a charge of −1 or above, the vacancy's holes can bond the anions around it in many ways. So further starting structures brought those anions together, or moved one towards the empty site. The most promising new structures, if any, were also relaxed in r²SCAN, and count where it finds them clearly lower. A still lower one isn't ruled out. This method has missed carriers that trap themselves on low-spin Co in its oxides, so it may miss one on Rh here, and a level near a band edge may in truth be deeper. That near the conduction-band bottom, and at so high a charge, (−2/−3) may not lie in the gap at all, given the error of the correction for the cell's size. Not every starting structure settled in the search for a distortion that traps a hole at a charge of −3, so a lower state at a charge of −2 may have been missed.", "These further numbers aren't settled. By HSE06's own states, at +2, +1, −1, −2 and −3, (+2/−1) lies 0.21 eV above the valence-band top.", "At a charge of +2 it has in effect become Se on Rh's site beside a vacancy of Se. No barrier to that change was calculated, so a plain vacancy may persist, with other levels. Only the nearest neighbours are listed, so longer bonds may be left out.", "The remaining notes are on the crystal's structure and ground state.", "At its size, the gap in r²SCAN is typically 20 to 40% too narrow, by our tests, and can be under half the real one."], "on_the_method": {"known_error": "This sort of defect wasn't checked systematically, but donors' levels deeper than 0.1 eV were 0.3 eV from measured ones on average, and anion vacancies' 0.5 eV."}}, "run_times": {"this_property": ["Our DFT code, r²SCAN single point (14 atoms, 3×3×3 k-mesh): 6 s on 4 vCPUs (AMD EPYC).", "Our DFT code, HSE06 single point with band energies (14 atoms, 4×4×4 k-mesh, bands at 3 k-points): 89 s on 16 vCPUs (AMD EPYC).", "Our DFT code, r²SCAN single point with band energies (14 atoms, 4×4×4 k-mesh, bands at 4 k-points): 9 s on 4 vCPUs (Intel Xeon).", "Our DFT code, r²SCAN DFPT Γ-point phonons, permittivity and Born charges with their ground state (14 atoms, 5×5×5 k-mesh, further k-points of its own for the field's response): 72 s on 16 vCPUs (AMD EPYC).", "pydefect, finite-size charge corrections, 35 runs: 2 to 3 s each on 4 vCPUs (AMD EPYC), summing to 83 s.", "Its runs, timed or not, include those on the perfect crystal, and the semilocal search for the defect's structures."]}}